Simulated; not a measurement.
{"formula": "Ni3Sn2S2", "space_group": "R-3m", "property": "plasma frequency and Fermi velocity", "method": {"name": "r²SCAN", "program": "The DFT code and BoltzTraP2 26.3.1", "known_error": "In our tests on 28 metals, its plasma frequencies missed the measured ones by 13% in the median and were mostly too high, most of all in the magnets Fe and FeSn, at 1.7 and 2.6 times the measured."}, "notes": ["BoltzTraP2 interpolated the bands from 189 irreducible k-points. The sums over the Fermi surface are at 300 K, without spin–orbit coupling. The plasma frequency is Drude's, unscreened. All electrons are taken to have one mean free path λ, which isn't calculated. Correlations that make electrons heavier are left out."], "values": {"plasma_frequency_eV": 3.28, "rms_fermi_velocity_1e5_m_per_s": 4.08, "resistivity_times_mean_free_path_1e-16_ohm_m2": 20.6, "lowest_plasma_frequency_eV": 2.3, "highest_plasma_frequency_eV": 3.67, "resistivity_times_mean_free_path_along_best_axis_1e-16_ohm_m2": 17.1, "resistivity_times_mean_free_path_along_worst_axis_1e-16_ohm_m2": 34.6}, "structure": {"cell": {"a": 5.503, "c": 13.048}, "sites": [["Ni", "9d", 0.5, 0, 0.5], ["Sn", "3a", 0, 0, 0], ["Sn", "3b", 0, 0, 0.5], ["S", "6c", 0, 0, 0.2794]], "relaxed_in": "r²SCAN", "starting_structure": "a measured one from the Crystallography Open Database"}, "ground_state": {"method": "r²SCAN", "program": "dft", "energy_above_hull_meV_per_atom": 0, "magnetic_order": "none"}, "notes_on_the_results": {"notes": ["The plasma frequency is 3.67 eV in the ab plane and 2.30 along c, with a root mean square of 3.28.", "The resistivity times λ is 17.1 × 10⁻¹⁶ Ω m² in the ab plane and 34.6 along c, with a harmonic mean of 20.6."]}, "run_times": {"this_property": ["r²SCAN single point with band energies, 2 runs (7 atoms, 432 k-points): 10 s (bands at 189 k-points) and 19 s (bands at 85 k-points) on 4 vCPUs (AMD EPYC).", "r²SCAN single point with band energies (7 atoms, 432 k-points, bands at 320 k-points): 6 s on 16 vCPUs (AMD EPYC).", "BoltzTraP2, band interpolation and Boltzmann transport, 2 runs (7 atoms): 5 s (5 bands, 85 irreducible k-points) and 5 s (6 bands, 189 irreducible k-points) on 4 vCPUs (AMD EPYC).", "Together these used 4.2 vCPU-minutes."]}}